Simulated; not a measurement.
{"formula": "Pd2AgBi", "space_group": "P4/mmm", "property": "optical response and colour of a metal", "method": {"name": "r²SCAN", "program": "dft", "known_error": "In our tests on 21 metals, its reflectance near 633 nm missed the measured one by 4 percentage points in the median, but by 19 to 28 in copper, TiN and AuAl₂, and in an earlier test by 38 in VN."}, "notes": ["The spectrum is that of independent particles, without local fields or spin–orbit coupling. The free electrons' damping isn't calculated, but taken as 0.1 eV. The transitions between bands are smeared by 0.1 eV, and their lifetimes, which would smooth peaks and dips, are left out.", "A reflectance is a flat surface's at normal incidence, and the colour is that of its mirror reflection in daylight. They and ε are means over polarisations. The film is free-standing and has that mean ε, and the sunlight is AM1.5G. The sphere is far smaller than the wavelength, and a value for a range is a mean over photon energy.", "r²SCAN puts the filled d bands of Ag too high, so any transitions from them begin too low, in a true metal by some tenths of an eV.", "The lowest plasmon is taken as the first energy at which ε₁ rises through zero with an ε₂ under 2, or under 5 if that zero is sharp."], "caution": "The crystal's structure or ground state is in some doubt; see the notes after the results.", "values": {"unscreened_plasma_energy_of_free_electrons_eV": 5.07, "least_unscreened_plasma_energy_over_polarisations_eV": 4.94, "polarisation_of_plasmon_and_onset": "none, as they are those of the mean ε", "lowest_plasmon_eV": null, "interband_onset_eV": null, "reflectance_percent": {"450 nm": 59, "550 nm": 61, "633 nm": 59, "650 nm": 58}, "permittivity_at_633_nm": {"ε1": -4.8, "ε2": 23}, "interband_ε2": {"0.5 eV": 68, "0.75 eV": 40, "1 eV": 40, "1.25 eV": 33, "1.5 eV": 24, "2 eV": 23, "3 eV": 11, "5 eV": 6.5}, "plasmonic_quality_−ε1/ε2_at_633_nm": 0.21, "colour_CIELAB": {"L*": 82, "a*": -1, "b*": 1, "C*": 2}, "sunlight_absorbed_by_an_opaque_piece_percent": 36, "daylight_through_a_10_nm_film_percent": 21, "width_of_hyperbolic_range_eV": 0.0, "absorption_of_a_small_sphere_in_water_um2_per_um3": {"400 to 700 nm": 16, "700 to 1350 nm": 5.1}, "mean_interband_ε2_from_800_to_2500_nm": 38}, "structure": {"cell": {"a": 3.479, "c": 6.069}, "sites": [["Pd", "2g", 0, 0, 0.2395], ["Ag", "1c", 0.5, 0.5, 0], ["Bi", "1d", 0.5, 0.5, 0.5]], "relaxed_in": "r²SCAN", "starting_structure": "a calculated one from the Alexandria database"}, "ground_state": {"method": "r²SCAN", "program": "dft", "energy_above_hull_meV_per_atom": 71, "magnetic_order": "none"}, "notes_on_the_results": {"notes": ["The free electrons' plasma energy is 5.07 eV (4.9 across c and 5.3 along c). The mean ε₁ first rises through zero at 8.97 eV, but with an ε₂ of 2.6 that is too damped to count as a plasmon. With such a loss a zero counts only if its width is under a fifth of its energy, and this one's width is more than that energy. The mean ε has no plasmon up to 24 eV.", "The mean ε₂ of the transitions between bands is already over 1 at 0.3 eV, the lowest energy that is looked at, so no onset is given.", "At 633 nm, by axis, ε is −7.5 + 27i across c and 0.63 + 15i along c. Depending on the polarisation, it reflects 64% across c and 48% along c, a contrast of 16 points.", "The absorption of a small sphere of it in water has no strong, clear peak between 0.5 and 5 eV, but rises to 80 μm² per μm³ by 5 eV. The sphere's plasmon needs ε₁ near −3.5 and a small ε₂.", "From 1.89 eV to 2.46 eV, ε₁ is negative for one polarisation and positive for another, and that is the widest of several such stretches. But to count as hyperbolic it has to be larger in size than ε₂ in both, and no such range is 0.05 eV wide. Within that stretch it comes nearest at 2.08 eV, where ε is −9.5 + 26i across c and 0.99 + 15i along c.", "The remaining notes are on the crystal's structure and ground state.", "Another structure of this formula, one from the Materials Project in space group Fm-3m, lies 55 meV per atom below the crystal."]}, "run_times": {"this_property": ["r²SCAN single point with independent-particle optics (4 atoms, 810 k-points, 405-point k-mesh for the optics, 69 bands, k·p interpolation between the k-points): 44 s on 4 vCPUs (Intel Xeon)."]}}